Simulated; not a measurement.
{"formula": "Rb5PuO6", "space_group": "C2/m", "property": "relaxed structure and formation energy", "method": {"name": "r²SCAN", "program": "dft", "known_error": "On compounds of Pa to Cm in our tests, with or without rVV10, it missed over 50 measured formation enthalpies by 0.07 to 0.08 eV per atom and 147 volumes by 2.2% on average."}, "notes": ["A learned potential took the relaxation's first steps, and DFT finished it. No distortion of lower symmetry was looked for, except any that an order of spins or orbitals brings, so the crystal may be unstable against one.", "The values with spin–orbit coupling rest on a further run, with no atom moved and the spins started along c. All the others leave it out. With Pa to Cm we haven't tested the coupling's effect on the formation energy against measurement, and it can differ much between functionals and between programs.", "The hull is built from a list of measured and predicted phases of these elements, in the same method. Most of those were relaxed by a learned potential and then loosely by DFT, which in a few left the potential's cell as it was.", "In our tests the cohesive energies of Th to Cm missed by up to 1 eV per atom.", "The density takes Pu's mass number as 244.", "A label such as Rb1 counts that element's sites, in the structure's order.", "The formation energy is relative to bcc Rb, distorted δ-Pu (not its usual form, antiferromagnetic in r²SCAN, unlike the real metal) and O₂ molecules.", "Our list of phases has no other structure of this formula, so none was compared.", "A partly filled 5f shell has several states in r²SCAN, and a calculation can end in one that is up to 0.1 eV per atom above the lowest, with another gap and another ranking of the magnetic orders.", "The moments on plutonium are the spins alone, without the orbital moment, which opposes the spin and is usually as large or larger. The real moments on plutonium, and their order, may be quite different, or they may vanish.", "Plutonium has no stable isotope, so this crystal is radioactive.", "With spin–orbit coupling a gap in r²SCAN is usually too narrow, so it needn't be nearer the real one than the gap without.", "r²SCAN can choose the wrong magnetic order, or give one to a crystal that really has none."], "caution": "Some of these results are doubtful; see the notes after them.", "values": {"formation_energy_eV_per_atom": -2.052, "energy_above_hull_meV_per_atom": 0, "cohesive_energy_eV_per_atom": 4.05, "band_gap_eV": 2.34, "gap_is_direct": false, "least_direct_gap_eV": 2.39, "density_g_per_cm3": 5.23, "volume_Å3_per_atom": 20.31, "magnetic_order": "ferromagnetic", "kind_of_order_is_decided_in_this_method": false, "net_moment_μB_per_formula_unit": 1.0, "formation_energy_with_spin_orbit_eV_per_atom": -2.105, "band_gap_with_spin_orbit_eV": 1.77, "dimensions_of_bonding": 3, "is_polar": false, "nearest_neighbours_Å": {"Pu–O": 2.02, "Rb–O": 2.77}, "neighbours": {"Rb1": "6 O (4 at 2.77 and 2 at 3.48 Å)", "Rb2": "6 O (4 at 2.79 and 2 at 3.39 Å)", "Rb3": "6 O (2 at 2.85, 2 at 2.86 and 2 at 2.88 Å)", "Pu": "6 O (2 at 2.02 and 4 at 2.03 Å) [PuO₆ octahedron]", "O1": "1 Pu at 2.02 Å and 5 Rb (2 at 2.79, 2 at 2.86 and 1 at 3.48 Å)", "O2": "1 Pu at 2.03 Å and 5 Rb (4 at 2.77 to 2.88 and 1 at 3.39 Å)"}, "shortest_distances_of_other_pairs_Å": {"Rb–Rb": 3.81, "Rb–Pu": 3.82}, "lowest_mixture_of_other_formulas": [{"formula": "Rb4PuO5", "space_group": "I4/m", "share_of_atoms": 0.833, "formation_energy_eV_per_atom": -2.134, "structure_is_by_analogy": true}, {"formula": "Rb2O2", "space_group": "Immm", "share_of_atoms": 0.167, "formation_energy_eV_per_atom": -1.125, "structure_is_from": "the Materials Project"}], "energy_above_that_mixture_meV_per_atom": -86}, "structure": {"cell": {"a": 6.796, "b": 11.622, "c": 6.585, "beta": 110.39}, "sites": [["Rb", "2a", 0, 0, 0], ["Rb", "4g", 0, 0.3311, 0], ["Rb", "4h", 0, 0.1658, 0.5], ["Pu", "2d", 0, 0.5, 0.5], ["O", "4i", 0.3222, 0, 0.6897], ["O", "8j", 0.1856, 0.3772, 0.6917]], "relaxed_in": "r²SCAN", "before_relaxation": {"source": "a calculated one from the Alexandria database", "space_group": "C2/m", "cell": {"a": 6.875, "b": 11.827, "c": 6.699, "beta": 110.47}, "sites": [["Rb", "2a", 0, 0, 0], ["Rb", "4g", 0, 0.3365, 0], ["Rb", "4h", 0, 0.1669, 0.5], ["Pu", "2d", 0, 0.5, 0.5], ["O", "4i", 0.3208, 0, 0.6869], ["O", "8j", 0.1847, 0.3783, 0.6916]]}}, "notes_on_the_results": {"notes": ["The lowest orders that were compared lie within 1 meV per magnetic atom of each other, so in this method the crystal would order only below about 10 K, if at all, unless other pairs of spins couple more strongly.", "The relaxed crystal is itself among the listed phases, one from Alexandria.", "The magnetic order is undecided, since the lowest states are too close to rank with confidence.", "The band gap runs from the top of the valence bands at the zone-boundary point k = (0.5, 0.5, −0.5) in the minority spin to the bottom of the conduction bands at the zone-boundary point k = (0, 1, 0) in the other. The least direct gap within one spin lies at the zone-boundary point k = (0, 1, 0). r²SCAN puts the filled 5f levels of plutonium too high and the empty ones too low, so the real gap may be much wider than r²SCAN's, as it was by 1.5 to 2 eV in our tests of three dioxides. Here k is in the reciprocal axes of the conventional cell."]}, "run_times": {"relaxation_and_ground_state": ["The learned potential PET-OMat, first guess at the structure, which DFT may not use (12 atoms): 10 s on 4 vCPUs (Intel Xeon).", "r²SCAN single point, 8 runs: from 11 s (12 atoms, 36 k-points, light settings) to 44 s (24 atoms, 20 k-points, spin-polarised, light settings) on 4 vCPUs, summing to 3.6 min.", "r²SCAN single point, 11 runs (spin-polarised): from 14 s to 78 s (both of those: 24 atoms, 20 k-points, light settings) on 16 vCPUs, summing to 6.3 min.", "r²SCAN relaxation (12 atoms, 36 k-points, spin-polarised, 5 steps): 32 s on 16 vCPUs (Intel Xeon).", "r²SCAN single point with band energies, 2 runs (12 atoms, 192 k-points, spin-polarised): 26 s (bands at 46 k-points) and 37 s (bands at 97 k-points) on 16 vCPUs.", "r²SCAN single point with band energies (12 atoms, 3×3×3 k-mesh, bands at 9 k-points, spin-polarised): 30 s on 4 vCPUs (Intel Xeon).", "r²SCAN+SOC single point with band energies, 2 runs (12 atoms, 3×3×3 k-mesh): 34 s (bands at 9 k-points) and 3.1 min (with a search for the band edges over many further k-points) on 16 vCPUs.", "Together these used 3.4 vCPU-hours."]}}